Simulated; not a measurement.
{"formula": "Ag3Cu3P2S8", "space_group": "P1", "property": "doping limits", "method": {"name": "r²SCAN supercells of the charged native defects, at one k-point, corrected for their size, and set against HSE06's band edges", "program": "VASP 6.6.1, with our DFT code for the band edges and the permittivity, and pydefect 0.10.1 for the correction", "known_error": "Where two crystals' limits differed by 0.75 eV or more, the one with the lower value had reached the higher measured carrier density in 26 of 26 p-type pairs, mostly against three oxides, and 36 of 47 n-type ones, and in wide gaps the limits can be too hopeful by 0.7 eV or more."}, "notes": ["The limits are from vacancies of Ag, Cu, P and S; the vacancy of a whole PS₄ ion; interstitial Ag, Cu, P and S; the antisites S on Ag, S on Cu, S on P, Ag on S, Cu on S, P on Ag, P on Cu, Cu on P and P on S. Of the sites of S, only three were calculated. Net charges are in brackets, with any spin. With its electrons paired, each is taken at its usual charges, or, if it has none, at growing charges of both signs, up to one that is too great for it, and beyond 4 only as far as its ions' full charges lead. Unpaired electrons are tried where one of those states has a level for them. A listed state needn't be the defect's stable one anywhere in the gap, and at a high charge may include carriers that the host traps beside it. No molecular ion was calculated as an interstitial. The supercell has 64 atoms, and its images lie 11.8 Å apart. There, at one mean-value k-point, away from Γ, VASP relaxed 131 defect structures with PBEsol, and then, with r²SCAN, each defect's best at each charge that it held. A relaxation stops, often at its first step in the second functional, once it is predicted to gain under 4 meV more in the first or 8 meV in the second, and that gain is counted. One that runs out of steps may have up to 50 meV left. The size correction (after Kumagai and Oba) uses a static permittivity of 9.3 to 9.9 by axis.", "A limit is the Fermi level at which the first of these native defects costs nothing, and says nothing of whether a dopant dissolves or is shallow.", "The remaining notes are on the crystal's structure and ground state.", "r²SCAN puts Cu's and Ag's filled d levels too high, so such a compound's gap is typically 0.6 to 1.1 eV too narrow, and can close."], "values": {"host_band_gap_eV": 2.33, "p_type_limit_above_valence_band_eV": -0.74, "n_type_limit_below_conduction_band_eV": 1.37, "growth_for_these_limits": "the best for each doping", "are_only_lower_bounds": true}, "structure": {"cell": {"a": 6.261, "b": 6.365, "c": 7.705, "alpha": 89.59, "beta": 89.63, "gamma": 89.48}, "sites": [["Ag", "1a", 0, 0, 0], ["Ag", "1a", 0.0079, 0.474, 0.7398], ["Ag", "1a", 0.4834, 0.2983, 0.4914], ["Cu", "1a", 0.0023, 0.4863, 0.2464], ["Cu", "1a", 0.4877, 0.8577, 0.7512], ["Cu", "1a", 0.494, 0.8416, 0.2468], ["P", "1a", 0.4944, 0.3482, 0.0019], ["P", "1a", 0.9805, 0.974, 0.4919], ["S", "1a", 0.313, 0.9351, 0.4967], ["S", "1a", 0.3624, 0.5026, 0.2161], ["S", "1a", 0.4001, 0.0326, 1.0012], ["S", "1a", 0.4005, 0.5022, 0.7772], ["S", "1a", 0.821, 0.363, 0.0141], ["S", "1a", 0.8521, 0.8471, 0.7159], ["S", "1a", 0.859, 0.8161, 0.278], ["S", "1a", 0.8894, 0.2846, 0.4752]], "relaxed_in": "r²SCAN", "starting_structure": "a calculated one from the Materials Project"}, "ground_state": {"method": "r²SCAN", "program": "our DFT code", "energy_above_hull_meV_per_atom": 6, "magnetic_order": "none"}, "notes_on_the_results": {"notes": ["Aligned by the mean electrostatic potential, HSE06's valence-band top lies 0.65 eV below r²SCAN's, and its conduction-band bottom 0.22 eV above r²SCAN's, whose gap is 1.47 eV with the supercell's settings. The chemical potentials are bounded by the crystal's competing phases, calculated in our DFT code with r²SCAN at 0 K. Any lower form of its own formula is ignored. These energies put the crystal 6 meV per atom above its competing phases of other formulas, which is within the functional's error, so it is taken as level with them, which narrows the chemical potentials' range or fixes them.", "p-type limit: −0.74 eV, counted from the valence-band top into the gap, and so inside the band. Only with the Fermi level there would interstitial Ag (+) cost nothing. This is with chemical potentials, counted from the elements at 0 K, of −0.43 eV for Ag, −0.72 eV for Cu, −0.84 eV for P and 0.00 eV for S, in equilibrium with elemental S, solid Ag₃PS₄ from the Materials Project, solid AgCu₂PS₄ from the Materials Project and solid Cu₂PS₄ from Alexandria. The limit depends on how stable solid Cu₂PS₄ really is, for which only a predicted structure was used.", "In that growth, with the Fermi level at the valence-band top, the formation energies, in the order in which the donors would pin it, are 0.74 eV for interstitial Ag (+), 0.75 eV for S on Ag (+), 0.92 eV for interstitial Cu (+), 0.96 eV for S on Cu (+), 1.92 eV for P on Cu (2+), 2.27 eV for interstitial P (2+, spin 1/2), 3.58 eV for the PS₄ vacancy (3+), 3.73 eV for interstitial P (3+), 1.26 eV for Ag on S (+), 1.50 eV for S on P (+), 3.12 eV for P on Ag (2+), 1.91 eV for Cu on S (+), 2.18 eV for P on Cu (+, spin 1/2) and 2.43 eV for interstitial P (+). Where a defect costs more at a greater charge, by these energies it never takes that charge with the Fermi level in the gap. Interstitial Ag (+) has 6 S at 2.59 to 3.07 Å, 2 Cu at 2.69 to 2.77 Å and 2 Ag at 2.73 to 2.99 Å, and one Ag atom has moved 0.8 Å away from it.", "n-type limit: 1.37 eV, counted from the conduction-band bottom into the gap. With the Fermi level there, the Cu vacancy (−) costs nothing. This is with chemical potentials, counted from the elements at 0 K, of 0.00 eV for Ag, −0.29 eV for Cu, −0.63 eV for P and −0.37 eV for S, in equilibrium with elemental Ag, solid Ag₃PS₄ from the Materials Project, solid AgCu₂PS₄ from the Materials Project and solid Ag₂S from the Materials Project.", "In that growth, with the Fermi level at the conduction-band bottom, the formation energies, in the order in which the acceptors would pin it, are −1.37 eV for the Cu vacancy (−), −1.26 eV for the Ag vacancy (−), −0.59 eV for Cu on P (3−, spin 1/2), −0.07 eV for the P vacancy (4−, spin 1/2), 0.06 eV for Cu on P (4−), 0.08 eV for P on S (−), 0.30 eV for the S vacancy (2−), 0.88 eV for the P vacancy (5−), 0.88 eV for Cu on S (3−), 1.26 eV for Ag on S (3−), 1.05 eV for Cu on S (2−, spin 1/2), 1.20 eV for interstitial S (2−), 1.34 eV for Ag on S (2−, spin 1/2), 1.59 eV for Ag on S (−), 1.59 eV for Cu on S (−) and 1.70 eV for interstitial S (−, spin 1/2). Where a defect costs more at a greater charge, by these energies it never takes that charge with the Fermi level in the gap. For a lower form of the P vacancy (5−) there is only a rough estimate from PBEsol, by which it would pin the Fermi level later. Around the Cu vacancy (−), its 4 nearest S (at first 2.29 to 2.34 Å away) move about 0.05 Å inwards.", "The S vacancy (2+), the S vacancy (+), interstitial P (5+), interstitial P (4+), S on Ag (3+), S on Ag (2+), S on Cu (3+), S on Cu (2+), Ag on S (3+), Ag on S (2+), Cu on S (3+), Cu on S (2+), P on Ag (4+), P on Ag (+), P on Ag (3+), P on Cu (4+) and P on Cu (3+) are left out, since each doesn't hold that charge here, and takes electrons from the valence band or from distant atoms. The S vacancy (−) is left out, since it doesn't hold that charge here, and gives electrons to the conduction band or to distant atoms. Whether a defect holds a charge was tested only in PBEsol or r²SCAN, so a state that is left out might be held with the Fermi level between r²SCAN's band edge and HSE06's. The p-type limit lies beyond r²SCAN's own band edge, so such a state could pin the Fermi level sooner. Ag on Cu and Cu on Ag weren't calculated, being neutral at the ions' usual charges. But such an added ion may take another charge, so a limit may be too hopeful. A hole or an electron in a wide orbital that is made of a band's own states is taken to move with that band's edge from r²SCAN to HSE06. The formation energies above include that change, which is 1.30 eV for interstitial P (3+) and 1.30 eV for P on Ag (2+). Far inside a band, a charge state that wasn't calculated can form first. So may one that the defect doesn't hold at the band's edge. Such a limit can therefore be too hopeful, by up to about 1 eV."]}, "run_times": {"this_property": ["Our DFT code, r²SCAN single point (16 atoms, 36 k-points): 21 s on 4 vCPUs (AMD EPYC).", "Our DFT code, HSE06 single point with band energies (16 atoms, 54 k-points, bands at 4 k-points): 3.0 min on 32 vCPUs (AMD EPYC).", "Our DFT code, r²SCAN single point with band energies (16 atoms, 64 k-points, bands at 4 k-points): 13 s on 16 vCPUs (AMD EPYC).", "Our DFT code, r²SCAN DFPT Γ-point phonons, permittivity and Born charges with their ground state (16 atoms, 54 k-points, further k-points of its own for the field's response): 3.4 min on 16 vCPUs (AMD EPYC).", "pydefect, finite-size charge corrections, 161 runs: 2 to 5 s each on 4 vCPUs, summing to 6.0 min.", "Its runs, timed or not, include those on the perfect crystal, and any on an element, but not those behind its hull of competing phases."]}}